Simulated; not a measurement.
{"material": "amorphous W₇₂B₂₈", "family": "amorphous metals", "design": {"base": "W", "second": "B", "second_percent": 28, "third": null, "third_percent": 0, "fourth": null, "fourth_percent": 0}, "nominal_atomic_percent": {"B": 28.0, "W": 72.0}, "method": "One cell of this glass, which learned potentials quenched from the melt and DFT then relaxed. One cell's values scatter about the glass's. So fast a quench leaves more disorder than a real glass has, and the composition may really crystallise or unmix. VASP then calculated the cells in r²SCAN at one k-point, without spin. A cell counts as relaxed if no force is over 0.15 eV/Å. For the moduli, our DFT code relaxed the atoms of this cell further, to a tolerance of 0.01 eV/Å, in r²SCAN at one k-point, at VASP's volume and with spin treated as in VASP. No atom moved by more than 0.03 Å. Our DFT code then relaxed the atoms again under each of six strains, at ±1%. A cell gives no moduli if an atom then moves by over 0.15 Å. One k-point is coarse for a metal, so a finer mesh could move the moduli either way. The moduli are Voigt's averages, an upper bound. Neighbours are counted within the mean of their solid-angle shells (but within 0.4 Å of the sum of their covalent radii for a pair of B or P with B, Si, P or Ge), and their means are over the atoms. The mean bond length averages each kind of bond's median. The formation energy is from the elements' crystals and molecules, whose runs had their own cutoff and k-meshes, with no correction.", "check_against_measurements": {"summary": "Against measurements on amorphous metals, this method's mean error, and its root-mean-square error in a change, were: density 3% high and 9% (31 cases); Young's modulus 9% low and 17% (58 cases, and 2 with no value). Over amorphous materials of all sorts, they were 1% high and 2% for 50 bond lengths, and 1% high and 13% for 53 coordination numbers. No formation energy or thermal conductivity was compared. Magnetisations were compared almost only for alloys rich in Fe, Co and Ni. The spins start parallel, so a dilute alloy can keep a moment here and really be no ferromagnet, as Co₄₅Y₅₅ did, with 0.12 T. Moduli for which DFT relaxed the atoms under strain, as here, weren't compared with measurements. In those that were, a learned potential proposed how the atoms shift, which relaxes them less fully, and so gives stiffer values. So this record's method is probably further below measured moduli, on average, than that comparison shows.", "properties": {"density": {"bar": "missed, with an error in a change of 9%, against a bar of 5.5% and 80% for predicting no change", "least_change_taken_as_resolved": "10%"}, "Young's modulus": {"bar": "unchecked", "least_change_taken_as_resolved": "22%"}}}, "atoms_in_the_cell": {"B": 28, "W": 72}, "density_g_per_cm3": 16.774, "youngs_modulus_gpa": 251.015, "mean_coordination": 12.0, "mean_bond_length_angstrom": 2.682, "formation_energy_ev_per_atom": 0.125, "bulk_modulus_gpa": 293.739, "shear_modulus_gpa": 92.45, "failures": [], "structure_from_the_learned_potential": {"cubic_cell_side_angstrom": 11.044, "positions_angstrom": {"B": [[0.34, 0.341, 3.652], [7.134, 4.521, 5.614], [0.871, 4.794, 3.959], [10.865, 10.869, 10.489], [4.54, 7.767, 0.02], [6.916, 6.18, 5.942], [2.668, 7.697, 2.551], [2.275, 1.965, 8.983], [10.49, 8.589, 1.994], [4.688, 10.889, 4.86], [7.181, 10.08, 9.99], [8.808, 1.159, 8.2], [7.461, 4.131, 10.126], [6.141, 0.676, 9.928], [5.266, 5.009, 3.493], [3.344, 10.948, 6.208], [0.229, 5.746, 7.063], [8.611, 3.906, 4.97], [5.402, 8.771, 1.195], [9.685, 1.713, 6.814], [2.798, 8.415, 10.116], [10.416, 8.759, 5.544], [2.044, 0.205, 7.764], [8.283, 2.818, 2.195], [4.707, 3.368, 10.447], [5.98, 7.266, 6.867], [9.622, 7.67, 3.371], [10.383, 5.51, 8.524]], "W": [[10.299, 1.59, 1.989], [9.28, 6.813, 1.162], [0.908, 2.459, 4.164], [8.502, 6.078, 9.684], [2.15, 10.853, 10.137], [1.012, 3.875, 8.411], [9.26, 3.409, 8.776], [7.627, 2.562, 6.57], [5.521, 7.17, 4.561], [3.317, 8.897, 4.862], [6.204, 10.718, 0.87], [9.252, 9.923, 9.188], [9.363, 3.796, 0.484], [6.971, 7.91, 10.954], [4.323, 4.009, 1.646], [9.357, 1.641, 4.549], [0.079, 1.144, 8.357], [4.939, 4.375, 5.787], [7.522, 8.355, 2.538], [8.165, 8.198, 5.431], [2.32, 2.095, 6.543], [9.826, 4.234, 3.131], [6.194, 2.682, 8.89], [4.551, 7.154, 8.93], [4.919, 1.202, 2.792], [3.852, 3.882, 8.227], [2.302, 1.629, 1.649], [3.046, 9.196, 7.763], [0.984, 8.834, 3.719], [6.865, 0.054, 7.899], [6.504, 5.186, 7.927], [7.224, 5.081, 1.533], [10.009, 7.647, 7.642], [6.679, 3.107, 3.776], [0.715, 10.482, 1.556], [5.358, 9.42, 6.536], [7.749, 0.664, 2.548], [4.182, 1.346, 10.955], [5.492, 5.355, 10.54], [1.985, 4.819, 6.037], [3.251, 9.443, 1.342], [3.79, 6.641, 6.54], [1.34, 7.742, 6.252], [5.016, 6.789, 1.993], [10.623, 6.388, 4.938], [0.405, 2.282, 10.703], [2.694, 6.5, 0.559], [0.805, 10.727, 5.823], [0.6, 6.537, 2.345], [3.469, 3.208, 3.952], [9.572, 10.036, 3.677], [2.67, 0.309, 3.968], [7.348, 8.301, 8.283], [0.62, 9.466, 8.46], [9.239, 10.516, 6.588], [10.595, 3.568, 6.132], [7.925, 5.955, 3.928], [1.821, 6.581, 8.696], [6.517, 2.564, 0.681], [4.174, 0.739, 8.27], [4.894, 9.685, 9.807], [2.595, 4.012, 10.55], [1.296, 4.053, 1.844], [8.844, 5.495, 6.749], [6.967, 0.102, 5.018], [4.989, 1.685, 5.956], [5.388, 9.538, 3.336], [0.107, 5.427, 10.606], [2.978, 5.916, 3.787], [9.068, 9.948, 0.796], [8.469, 1.169, 10.441], [0.411, 8.349, 10.863]]}}, "structure_relaxed_by_dft": {"cubic_cell_side_angstrom": 11.026, "positions_angstrom": {"B": [[0.316, 0.307, 3.685], [7.161, 4.487, 5.656], [0.832, 4.797, 4.031], [10.818, 10.858, 10.535], [4.563, 7.719, 0.019], [6.881, 6.158, 5.947], [2.635, 7.651, 2.589], [2.267, 1.884, 8.919], [10.414, 8.606, 2.062], [4.683, 10.887, 4.841], [7.16, 10.1, 9.966], [8.834, 1.203, 8.183], [7.461, 4.149, 10.101], [6.124, 0.684, 9.924], [5.339, 5.003, 3.407], [3.341, 10.938, 6.17], [0.225, 5.779, 7.069], [8.596, 3.934, 4.941], [5.39, 8.772, 1.176], [9.888, 1.74, 6.795], [2.744, 8.424, 10.05], [10.35, 8.784, 5.563], [2.041, 0.183, 7.827], [8.239, 2.81, 2.178], [4.704, 3.414, 10.38], [5.905, 7.212, 6.858], [9.526, 7.621, 3.369], [10.414, 5.577, 8.592]], "W": [[10.245, 1.573, 1.956], [9.266, 6.825, 1.113], [0.961, 2.429, 4.119], [8.489, 6.06, 9.692], [2.15, 10.814, 10.176], [0.982, 3.815, 8.36], [9.313, 3.39, 8.765], [7.751, 2.487, 6.552], [5.48, 7.139, 4.552], [3.308, 8.894, 4.857], [6.2, 10.711, 0.871], [9.224, 9.868, 9.21], [9.364, 3.763, 0.472], [6.952, 7.915, 10.864], [4.29, 4.012, 1.616], [9.356, 1.643, 4.514], [0.071, 0.976, 8.473], [5.023, 4.56, 5.658], [7.509, 8.363, 2.453], [8.071, 8.228, 5.451], [2.268, 2.024, 6.495], [9.819, 4.207, 3.126], [6.238, 2.655, 8.879], [4.564, 7.177, 8.883], [4.912, 1.195, 2.796], [3.895, 3.776, 8.162], [2.329, 1.624, 1.633], [3.051, 9.203, 7.716], [0.964, 8.863, 3.726], [6.887, 0.087, 7.89], [6.43, 5.184, 7.943], [7.241, 4.985, 1.525], [9.942, 7.648, 7.614], [6.667, 3.136, 3.784], [0.749, 10.441, 1.58], [5.375, 9.413, 6.503], [7.712, 0.677, 2.55], [4.158, 1.387, 10.874], [5.459, 5.415, 10.542], [1.986, 4.783, 6.044], [3.239, 9.36, 1.353], [3.699, 6.661, 6.532], [1.304, 7.726, 6.224], [5.062, 6.788, 1.997], [10.496, 6.395, 4.968], [0.442, 2.289, 10.692], [2.673, 6.533, 0.542], [0.803, 10.685, 5.882], [0.552, 6.512, 2.409], [3.529, 3.154, 3.986], [9.525, 10.005, 3.735], [2.638, 0.269, 3.911], [7.344, 8.285, 8.226], [0.649, 9.359, 8.536], [9.215, 10.597, 6.593], [10.603, 3.729, 5.923], [7.877, 5.973, 3.911], [1.74, 6.565, 8.659], [6.472, 2.567, 0.645], [4.199, 0.691, 8.231], [4.889, 9.675, 9.813], [2.604, 4.041, 10.439], [1.316, 4.037, 1.869], [8.786, 5.475, 6.777], [6.974, 0.135, 5.044], [4.919, 1.701, 5.915], [5.393, 9.52, 3.352], [0.158, 5.399, 10.672], [2.999, 5.794, 3.691], [9.053, 9.953, 0.82], [8.441, 1.189, 10.409], [0.491, 8.316, 10.976]]}}, "run_times": ["tight r²SCAN relaxation in our DFT code, 6 runs (100 atoms): 17 to 32 s each on 16 vCPUs (AMD EPYC, Intel Xeon).", "r²SCAN relaxations in our DFT code at a strain of each sign, 27 runs (100 atoms): 36 to 183 s each on 16 vCPUs (AMD EPYC, Intel Xeon)."]}